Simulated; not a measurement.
{"series": "TiI2*, on the clean faces of conductors", "what_changes": "the face", "about": "These values are gathered from the members' own records, and the series may have further members that aren't given here. A pair of members is compared in the methods that have both. The methods disagree on it if two put it in opposite orders, each by more than any stated margin, and it's otherwise too close to tell if one is within that margin. Signs are counted likewise. A percentage is null where the mean size is within the margin. Agreement between methods doesn't show that they're right.", "quantities": [{"quantity": "the energy of Ti(solid) + 2 HI(g) → TiI2* + H2(g), in eV", "methods_and_checks": ["Plane-wave PAW DFT. rev-vdW-DF2 made the structures and vibrations, from starts that learned potentials proposed, and r²SCAN+rVV10, optB88-vdW and RPBE are single points on those structures. optB88-vdW is close kin to rev-vdW-DF2, so their agreement shows little, and RPBE has no dispersion, so it binds large fragments too weakly. A star marks what is adsorbed. Each fragment is alone in its cell on a clean face, where a film that grows is crowded and rough. Energies are electronic, with no zero-point energy unless they say so. Against 9 binding energies of H, O and small molecules on Ru, Rh and Ir, derived from measurements, the mean absolute error was 0.33 eV (29% of the mean size) in rev-vdW-DF2, 0.49 (43%) in r²SCAN+rVV10, 0.33 (29%) in optB88-vdW and 0.29 (25%) in RPBE. In rev-vdW-DF2, all of them were too strong. RPBE's error is mostly that of NH₃ and two alkanes, which it binds too weakly or not at all. In rev-vdW-DF2, 7 differences between them of over 0.2 eV (0.61 on average) were 25% off, and 100% had the right sign. So rev-vdW-DF2 missed our pass mark (0.2 eV and 25%, with differences under 50% off and 85% right in sign). Trends between faces are barely tested. No measured case had a halogen, a precursor or a large ligand, or was on Mo or a compound. In all 26 whole reactions that were checked against tabulated enthalpies (of metal halides, carbonyls and RuO₄), all four methods put the way from the gaseous precursor to the film too far uphill, by a mean 1.6 to 1.9 eV a molecule (47% to 57% of the mean size). Their spread doesn't show this error, and how it's shared among the steps is unknown."], "members": [{"member": "C49-TiSi₂(021)", "rev-vdW-DF2": -4.17, "r²SCAN+rVV10": -4.38, "optB88-vdW": -4.21, "RPBE": -3.33}, {"member": "C54-TiSi₂(111)", "rev-vdW-DF2": -3.9, "r²SCAN+rVV10": -4.08, "optB88-vdW": -4.0, "RPBE": -3.11}, {"member": "C54-TiSi₂(131)", "rev-vdW-DF2": -5.22, "r²SCAN+rVV10": -5.56, "optB88-vdW": -5.36, "RPBE": -4.37}, {"member": "TiN(100)", "rev-vdW-DF2": -3.66, "r²SCAN+rVV10": -4.09, "optB88-vdW": -3.91, "RPBE": -2.64}, {"member": "TiSi(210)", "rev-vdW-DF2": -4.05, "r²SCAN+rVV10": -4.25, "optB88-vdW": -4.15, "RPBE": -3.19}, {"member": "Ti₅Si₃(0001)", "note": "It has no spin in r²SCAN+rVV10, which would make the slab a stronger magnet. Its energy includes rev-vdW-DF2's change with spin less the clean slab's, of -0.06 eV. In DFT 2 of its 3 starts didn't stay whole, and the lowest of those became Ti* + 2 I*, so this minimum may be a high and short-lived one, whose energy is no guide to how strongly the face binds it.", "rev-vdW-DF2": -4.96, "r²SCAN+rVV10": -5.21, "optB88-vdW": -5.03, "RPBE": -4.13}, {"member": "γ-TiAl(110)", "note": "It has a moment, but r²SCAN+rVV10 would make the whole slab a magnet. So that method ran without spin, and its energy includes rev-vdW-DF2's change with spin, of -0.02 eV. It has a moment in RPBE that differs from rev-vdW-DF2's by over 2 μB, so that energy may include the slab's own magnetism.", "rev-vdW-DF2": -3.81, "r²SCAN+rVV10": -4.08, "optB88-vdW": -3.95, "RPBE": -3.28}], "agreement": {"margin": 0.05, "all methods but RPBE": {"on_each_member's_sign": {"agree": 7, "disagree": 0}, "on_each_pair's_order": {"agree": 18, "disagree": 0, "too_close_to_tell": 3}}, "all methods": {"on_each_member's_sign": {"agree": 7, "disagree": 0}, "on_each_pair's_order": {"agree": 16, "disagree": 2, "too_close_to_tell": 3}}, "r²SCAN+rVV10 against rev-vdW-DF2": {"on_each_member's_sign": {"agree": 7, "disagree": 0}, "on_each_pair's_order": {"agree": 18, "disagree": 0, "too_close_to_tell": 3}, "mean_difference": -0.269, "mean_absolute_difference_as_percent_of_the_mean_size": 6.3, "mean_absolute_difference_in_changes_between_members_as_percent_of_their_mean_size": 15.0}, "optB88-vdW against rev-vdW-DF2": {"on_each_member's_sign": {"agree": 7, "disagree": 0}, "on_each_pair's_order": {"agree": 19, "disagree": 0, "too_close_to_tell": 2}, "mean_difference": -0.12, "mean_absolute_difference_as_percent_of_the_mean_size": 2.8, "mean_absolute_difference_in_changes_between_members_as_percent_of_their_mean_size": 11.2}, "RPBE against rev-vdW-DF2": {"on_each_member's_sign": {"agree": 7, "disagree": 0}, "on_each_pair's_order": {"agree": 18, "disagree": 2, "too_close_to_tell": 1}, "mean_difference": 0.817, "mean_absolute_difference_as_percent_of_the_mean_size": 19.2, "mean_absolute_difference_in_changes_between_members_as_percent_of_their_mean_size": 22.5}}}]}